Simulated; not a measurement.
{"formula": "K2Sc2HfTe6", "space_group": "C2/m", "property": "Bader charges", "method": {"name": "r²SCAN+rVV10, with Bader's analysis of the density", "program": "our DFT code", "known_error": "In our tests on over 100 crystals, our DFT code's and VASP's mean charges of an element differed by 0.01 e in the median, and by about 0.3 e at most, in perchlorates, where our DFT code's match a calculation with all the electrons."}, "notes": ["A Bader charge is not an oxidation state: in a salt it's usually smaller, and in an alloy it also counts how the atoms share the space.", "Our own script averages the atoms' charges, and gives any maximum of the density on a bond between two like atoms of a non-metal or metalloid to those atoms.", "The values leave out spin–orbit coupling.", "The remaining notes are on the crystal's structure and ground state.", "Without spin–orbit coupling, a narrow gap in r²SCAN+rVV10 of a compound of Sb, Te, Hg or Tl can be too wide as well as too narrow.", "With spin–orbit coupling a gap in r²SCAN+rVV10 is usually too narrow, so it needn't be nearer the real one than the gap without."], "values": {"mean_charges_e": {"K": 0.8, "Sc": 1.7, "Hf": 1.9, "Te": -1.15}, "mean_basin_volumes_Å3": {"K": 22.8, "Sc": 11.8, "Hf": 15.0, "Te": 46.9}}, "structure": {"cell": {"a": 7.218, "b": 12.491, "c": 8.621, "beta": 106.48}, "sites": [["K", "4g", 0, 0.1673, 0], ["Sc", "4h", 0, 0.3317, 0.5], ["Hf", "2c", 0, 0, 0.5], ["Te", "4i", 0.2646, 0, 0.3006], ["Te", "8j", 0.2348, 0.163, 0.7013]], "relaxed_in": "r²SCAN+rVV10", "starting_structure": "a calculated one from the Alexandria database"}, "ground_state": {"method": "r²SCAN+rVV10", "program": "our DFT code", "energy_above_hull_meV_per_atom": 7, "magnetic_order": "none"}, "run_times": {"this_property": ["Our DFT code, r²SCAN+rVV10 single point with Bader charges (11 atoms, 100 k-points): 15 s on 16 vCPUs (Intel Xeon)."]}}